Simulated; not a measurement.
{"formula": "AgBSe2", "space_group": "Cc", "property": "relaxed structure and formation energy", "method": {"name": "r²SCAN", "program": "dft", "known_error": "On compounds other than oxides and halides in our tests, it missed measured formation enthalpies by 0.06 eV per atom and volumes by 1.6% on average. Its competing phases and elements may have used any of our builds. Put on one zero, their energies agreed within 0.13 meV per atom in nine of ten, but about one magnetic run in fifty ended in another state."}, "notes": ["A learned potential took the relaxation's first steps, and DFT finished it. No distortion of lower symmetry was looked for, except any that an order of spins or orbitals brings, so the crystal may be unstable against one.", "The hull is built from a list of measured and predicted phases of these elements, in the same method. Most of those were relaxed by a learned potential and then loosely by DFT, which in a few left the potential's cell as it was.", "In our tests the cohesive energies of 22 transition metals missed by 0.4 eV per atom on average, and a compound carries its elements' errors in proportion.", "A label such as Se1 counts that element's sites, in the structure's order.", "The formation energy is relative to fcc Ag, α-rhombohedral B and trigonal Se.", "r²SCAN puts Cu's and Ag's filled d levels too high, so such a compound's gap is typically 0.6 to 1.1 eV too narrow, and can close."], "values": {"formation_energy_eV_per_atom": -0.109, "energy_above_hull_meV_per_atom": 73, "cohesive_energy_eV_per_atom": 3.64, "band_gap_eV": 1.37, "gap_is_direct": false, "least_direct_gap_eV": 1.85, "density_g_per_cm3": 4.93, "volume_Å3_per_atom": 23.3, "magnetic_order": "none", "dimensions_of_bonding": 3, "is_polar": true, "nearest_neighbours_Å": {"B–Se": 1.93, "Ag–Se": 2.62}, "neighbours": {"Ag": "4 Se at 2.62 to 2.85 Å and 2 Ag at 3.32 Å [AgSe₄, with angles of 81 to 140°]", "B": "3 Se (1 at 1.93, 1 at 1.96 and 1 at 1.99 Å)", "Se1": "1 B at 1.93 Å and 3 Ag (1 at 2.62, 1 at 2.63 and 1 at 2.69 Å)", "Se2": "2 B at 1.96 and 1.99 Å (117° apart) and 1 Ag at 2.85 Å"}, "lowest_mixture_of_other_formulas": [{"formula": "Ag8BSe6", "space_group": "Pmn2_1", "share_of_atoms": 0.469, "formation_energy_eV_per_atom": -0.145, "structure_is_by_analogy": true}, {"formula": "BSe2", "space_group": "P2_1/c", "share_of_atoms": 0.281, "formation_energy_eV_per_atom": -0.194, "structure_is_from": "the Materials Project"}, {"formula": "BSe", "space_group": "C2/m", "share_of_atoms": 0.25, "formation_energy_eV_per_atom": -0.238, "structure_is_from": "our own calculations"}], "energy_above_that_mixture_meV_per_atom": 73}, "structure": {"cell": {"a": 4.51, "b": 14.973, "c": 5.925, "beta": 111.3}, "sites": [["Ag", "4a", 0, 0.2028, 0], ["B", "4a", 0.1437, 0.4467, 0.8768], ["Se", "4a", 0.1221, 0.3292, 0.74], ["Se", "4a", 0.1384, 0.4398, 0.2107]], "relaxed_in": "r²SCAN", "before_relaxation": {"source": "a calculated one from the Alexandria database", "space_group": "Cc", "cell": {"a": 4.657, "b": 14.911, "c": 5.93, "beta": 105.33}, "sites": [["Ag", "4a", 0, 0.2005, 0], ["B", "4a", 0.1226, 0.4464, 0.8594], ["Se", "4a", 0.0777, 0.3282, 0.7142], ["Se", "4a", 0.134, 0.4385, 0.1982]]}}, "notes_on_the_results": {"notes": ["Through its 4 Se, Ag shares corners with 6 Ag (Ag–Se–Ag 77 to 120°) and 5 B. Through its 3 Se, B shares corners with 5 Ag and 2 B (B–Se–B 117°).", "Another structure of this formula, one built by analogy with a form of CuBSe₂, in space group I-42d, lies 19 meV per atom below the crystal. That structure has a formation energy of −0.129 eV per atom and 19.1 Å³ per atom, and is listed with 8 atoms in its primitive cell. On its own mesh of k-points, that structure's gap is 2.1 eV in r²SCAN.", "No moments survive from a start with parallel spins.", "The band gap is indirect, from the zone-boundary point k = (0, 1, 0) to the zone-boundary point k = (0.5, 0.5, 0). The least direct gap lies at the zone-boundary point k = (0, 1, 0). Here k is in the reciprocal axes of the conventional cell."]}, "run_times": {"relaxation_and_ground_state": ["The learned potential PET-MAD, first guess at the structure, which DFT may not use (8 atoms): 12 s on 4 vCPUs (AMD EPYC).", "r²SCAN single point, 2 runs (8 atoms): 10 s (48 k-points, spin-polarised) and 17 s (240 k-points) on 4 vCPUs (AMD EPYC).", "r²SCAN relaxation (8 atoms, 48 k-points, 7 steps): 22 s on 4 vCPUs (AMD EPYC).", "r²SCAN single point with band energies, 3 runs (8 atoms, 48 k-points): from 6 s (bands at 15 k-points) to 15 s (bands at 121 k-points) on 4 vCPUs (AMD EPYC), summing to 30 s.", "Together these used 6.1 vCPU-minutes."]}}